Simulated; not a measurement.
{"formula": "Rb2MnBr3Cl", "space_group": "Ama2", "property": "magnetic ground state among collinear orders", "method": {"name": "r²SCAN+U+rVV10 (U = 1.7 eV on Mn)", "program": "dft", "known_error": "On oxides and halides with a U in our tests, it told rightly whether a magnet has a net moment or is an antiferromagnet in 158 of 184, missed measured ordered moments by 0.3 μB on average, and gave an order to 10 of 11 that really have none. Its competing phases and elements may have used any of our builds. Put on one zero, their energies agreed within 0.13 meV per atom in nine of ten, but about one magnetic run in fifty ended in another state."}, "notes": ["The moments are spins alone, and a site's is that within a sphere whose radius is about 0.4 of its atom's shortest bond.", "In our tests on five chlorides and bromides, the gap in r²SCAN with a U was up to 1.5 eV too narrow."], "caution": "Some of these results are doubtful; see the notes after them.", "values": {"magnetic_order": "ferromagnetic", "kind_of_order_is_decided_in_this_method": false, "net_moment_μB_per_formula_unit": 5.0, "magnetisation_T": 0.24, "site_moments_μB": {"Mn": 4.34, "Cl": 0.03}, "list_of_orders": [{"order": "spins opposed in all of the Mn–Mn pairs at 6.78 Å and all at 6.85 Å", "energy_meV_per_magnetic_atom": -0.2}, {"order": "spins opposed in all of the Mn–Mn pairs at 6.78 Å and half at 6.85 Å", "energy_meV_per_magnetic_atom": -0.2}, {"order": "spins opposed in all of the Mn–Mn pairs at 6.78 Å and none at 6.85 Å", "energy_meV_per_magnetic_atom": -0.2}, {"order": "spins opposed in half of the Mn–Mn pairs at 6.78 Å and half at 6.85 Å", "energy_meV_per_magnetic_atom": -0.1}, {"order": "parallel spins", "energy_meV_per_magnetic_atom": 0}]}, "structure": {"cell": {"a": 10.973, "b": 10.905, "c": 8.063}, "sites": [["Rb", "4a", 0, 0, 0], ["Rb", "4b", 0.25, 0.202, 0.4272], ["Mn", "4b", 0.25, 0.2861, 0.9366], ["Br", "4b", 0.25, 0.0782, 0.7981], ["Br", "8c", 0.0595, 0.2983, 0.1114], ["Cl", "4b", 0.25, 0.436, 0.7232]], "relaxed_in": "r²SCAN+U+rVV10 (U = 1.7 eV on Mn)", "starting_structure": "a calculated one, made by putting other elements into a structure from the Materials Project or the Crystallography Open Database and relaxing it with the learned potential PET-OMat"}, "ground_state": {"method": "r²SCAN+U+rVV10", "program": "dft", "energy_above_hull_meV_per_atom": 43}, "notes_on_the_results": {"notes": ["By their coarse meshes of k-points, the list's energies can be several meV off.", "The lowest orders that were compared lie within 1 meV per magnetic atom of each other, so in this method the crystal would order only below about 10 K, if at all, unless other pairs of spins couple more strongly.", "The magnetic order is undecided, since the lowest states are too close to rank with confidence. One of them has opposed spins and no net moment, and the values are for another.", "This is the lowest state found from seven collinear starts. The list's distances and energies, per Mn, are from rougher runs with fewer k-points, on the structure relaxed from parallel spins. The differences below zero are too small for those runs to tell, and the lowest had no final run. The gap depends on the order: in r²SCAN+U+rVV10 and on the same k-points, another state, with opposed spins and no net moment, has a gap that is 0.22 eV wider. In the rougher runs, an opposed order at −0.2 meV per Mn has a gap in r²SCAN+U+rVV10 that is 0.29 eV wider than parallel spins'. The list leaves out further states, from 0.0 up."]}}